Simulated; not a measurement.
{"formula": "Sb2Te2O7", "space_group": "C2/m", "property": "lattice thermal conductivity", "of": {"temperature_K": 300}, "method": {"name": "harmonic phonons by finite displacements in r²SCAN+rVV10", "program": "Our DFT code for the forces and phonopy 4.13 for the interpolation, with our own scripts for the force constants and sums", "known_error": "In our tests of r²SCAN, 11 of 136 crystals with a measured structure had an imaginary mode, and in 7 crystals whose lowest mode was at 20i to 73i cm⁻¹, VASP's lay within 9 cm⁻¹ of it."}, "notes": ["Wavevectors q are in the reciprocal axes of the conventional cell.", "The values leave out spin–orbit coupling.", "The remaining notes are on the crystal's structure and ground state.", "The gap in r²SCAN+rVV10 is typically 20 to 30% too narrow, by our tests."], "caution": "Some of these results are doubtful; see the notes after them.", "values": {"conductivity_W_per_m_K": null}, "structure": {"cell": {"a": 8.134, "b": 7.549, "c": 5.798, "beta": 100.29}, "sites": [["Sb", "4g", 0, 0.2847, 0], ["Te", "4i", 0.2443, 0, 0.5604], ["O", "2c", 0, 0, 0.5], ["O", "4i", 0.4768, 0, 0.2106], ["O", "8j", 0.2476, 0.1914, 0.7713]], "relaxed_in": "r²SCAN+rVV10", "starting_structure": "a calculated one from the Alexandria database"}, "ground_state": {"method": "r²SCAN+rVV10", "program": "our DFT code", "energy_above_hull_meV_per_atom": 124, "magnetic_order": "none"}, "notes_on_the_results": {"notes": ["No conductivity was calculated, since the Boltzmann equation needs every phonon to be real.", "There are imaginary modes at 5 of the 6 wavevectors that were calculated. The lowest calculated mode is 63i cm⁻¹ at q = (1, 0, 1/2). It has 68% of its kinetic energy on O and 32% on Sb. O moves furthest. So the crystal would distort at 0 K, unless zero-point motion prevents it. Heat can make such a structure stable, which harmonic phonons can't show."]}, "run_times": {"this_property": ["Our DFT code, r²SCAN+rVV10 single point, 23 runs (11 atoms, 96 k-points): 20 to 33 s each on 4 vCPUs (Intel Xeon), summing to 11 min.", "Our DFT code, r²SCAN+rVV10 single point, 67 runs (22 atoms, 48 k-points): 7 to 32 s each on 16 vCPUs, summing to 17 min.", "Our DFT code, r²SCAN DFPT permittivity and Born charges with their ground state (11 atoms, 96 k-points, further k-points of its own for the field's response): 25 s on 16 vCPUs (Intel Xeon).", "phonopy, phonon spectrum and thermal properties from given force constants (11 atoms): 3 s on 4 vCPUs (AMD EPYC).", "phonopy, phonon density of states from given force constants (11 atoms): 2 s on 4 vCPUs (AMD EPYC).", "Together these used 5.3 vCPU-hours."]}}